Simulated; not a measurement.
{"formula": "La6Pd13Cd4", "space_group": "Im-3m", "property": "Bader charges", "method": {"name": "r²SCAN, with Bader's analysis of the density", "program": "our DFT code", "known_error": "In our tests on over 100 crystals, our DFT code's and VASP's mean charges of an element differed by 0.01 e in the median, and by about 0.3 e at most, in perchlorates, where our DFT code's match a calculation with all the electrons."}, "notes": ["Sites are numbered by element in the order of the structure's list, and are given only where an element's atoms differ by 0.05 e or more.", "A Bader charge is not an oxidation state: in a salt it's usually smaller, and in an alloy it also counts how the atoms share the space.", "Our own script averages the atoms' charges, and gives any maximum of the density on a bond between two like atoms of a non-metal or metalloid to those atoms.", "Electrons between the atoms, as in an electride, count as an atom's unless the density has a maximum there."], "values": {"mean_charges_e": {"La": 1.49, "Pd": -0.7, "Cd": 0.04}, "charges_of_unlike_sites_e": {"Pd1": -1.69, "Pd2": -0.62}, "mean_basin_volumes_Å3": {"La": 21.9, "Pd": 20.7, "Cd": 20.9}}, "structure": {"cell": {"a": 9.896}, "sites": [["La", "12e", 0.3046, 0, 0], ["Pd", "2a", 0, 0, 0], ["Pd", "24h", 0, 0.3408, 0.3408], ["Cd", "8c", 0.25, 0.25, 0.25]], "relaxed_in": "r²SCAN", "starting_structure": "a calculated one from the Open Quantum Materials Database"}, "ground_state": {"method": "r²SCAN", "program": "our DFT code", "energy_above_hull_meV_per_atom": 0, "magnetic_order": "none"}, "run_times": {"this_property": ["Our DFT code, r²SCAN single point with Bader charges (23 atoms, 6×6×6 k-mesh): 54 s on 4 vCPUs (AMD EPYC)."]}}